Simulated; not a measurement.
{"formula": "MgGeP2", "space_group": "P-4m2", "property": "large polarons", "method": {"name": "r²SCAN, by Fröhlich's model and Feynman's solution of it, from the band masses, the Born charges and the vibrations at Γ", "program": "dft", "known_error": "In our tests on six simple semiconductors and halides, the electrons' coupling lay within 20% of the value that follows from measurements in five (listed by Devreese, arXiv:cond-mat/0004497) and was half of it in CuCl (whose measured phonon we took from memory), and holes, edges of d or f bands and compounds of Pb, Bi or Po weren't tested."}, "notes": ["Masses are in electron masses, at the polar phonons' energy from each band edge, and α is the Fröhlich coupling. The model leaves out short-range forces, which can trap a carrier whatever its α.", "Here k is in the reciprocal vectors of the cell that is given."], "caution": "Some of these results are doubtful; see the notes after them.", "values": {"electron_frohlich_coupling": null, "electron_polaron_binding_meV": null, "electron_polaron_mass_m_e": null, "hole_frohlich_coupling": null, "hole_polaron_binding_meV": null, "hole_polaron_mass_m_e": null, "mean_longitudinal_polar_phonon_meV": 49}, "structure": {"cell": {"a": 3.85, "c": 5.927}, "sites": [["Mg", "1a", 0, 0, 0], ["Ge", "1c", 0.5, 0.5, 0.5], ["P", "2g", 0, 0.5, 0.2693]], "relaxed_in": "r²SCAN", "starting_structure": "a calculated one from the Materials Project"}, "ground_state": {"method": "r²SCAN", "program": "dft", "energy_above_hull_meV_per_atom": 72, "magnetic_order": "none"}, "notes_on_the_results": {"notes": ["ε∞ is 8.89 and ε₀ is 11.2, and 1/ε∞ − 1/ε₀, as a mean over directions, is 0.0233. The longitudinal polar modes that screen most lie between 42 and 54 meV.", "Electrons, at R: the conductivity mass is 0.20, and α uses ⟨√m⟩² = 0.22. Summed over the polar modes, α is 0.18, and with a mean phonon of 49 meV the length √(ħ/2mω) is 18.9 Å. The polaron is bound by 8.9 meV, and its mass is 0.21. None of these numbers for the electrons counts as a value, since in r²SCAN another valley at Γ, or a flat stretch of the band, lies within 0.05 eV of their edge, and the model leaves that out.", "Holes, at a point near k = (0.2, 0, 0): the conductivity mass is 0.54, and α uses ⟨√m⟩² = 0.83. Summed over the polar modes, α is 0.36, and with a mean phonon of 49 meV the length √(ħ/2mω) is 9.6 Å. The polaron is bound by 17.6 meV, and its mass is 0.59. With the band's anisotropy, the coupling is taken to add to the polaron's mass as α = 0.53 would in a round band. By direction and band, the masses run from about 0.21 to 6.1 or more, so one mass stands for them only roughly. None of these numbers for the holes counts as a value, since in r²SCAN another valley at Γ, or a flat stretch of the band, lies within 0.05 eV of their edge, and the model leaves that out.", "With so narrow a calculated gap, ε∞ and a light band's mass can be far off, and the polarons' values with them.", "The remaining notes are on the crystal's structure and ground state.", "Another structure of this formula, one from the Materials Project in space group I-42d, lies 68 meV per atom below the crystal.", "At its size, the gap in r²SCAN is typically 20 to 40% too narrow, by our tests, and can be under half the real one."]}, "run_times": {"this_property": ["r²SCAN DFPT Γ-point phonons, permittivity and Born charges with their ground state (4 atoms, 400 k-points, further k-points of its own for the field's response): 35 s on 16 vCPUs (AMD EPYC).", "r²SCAN single point with band energies, 7 runs (4 atoms, 256 k-points): from 4 s (bands at 3 k-points) to 7 s (bands at 12 k-points) on 4 vCPUs (AMD EPYC), summing to 40 s.", "Together these used 12 vCPU-minutes."]}}